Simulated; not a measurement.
{"formula": "KGaAsH", "space_group": "P3m1", "property": "spin–orbit splittings at the band edges", "method": {"name": "r²SCAN with spin–orbit coupling", "program": "dft", "known_error": "In our tests on 11 semiconductors with no atom heavier than tellurium, r²SCAN's split-off energies were typically 5% under the measured ones (in Carrier and Wei, arXiv:cond-mat/0403409), while its gaps are usually too narrow, and its spin splittings have had only one test against measurement (Sakano et al., arXiv:1205.3005)."}, "notes": ["The bands, and so the gap, were made self-consistent with spin–orbit coupling, with no atom moved.", "The remaining notes are on the crystal's structure and ground state.", "The gap in r²SCAN is typically 20 to 30% too narrow, by our tests."], "values": {"r²SCAN_gap_without_the_coupling_eV": 1.51, "r²SCAN_gap_with_the_coupling_eV": 1.41, "valence_top_at": "A", "conduction_bottom_at": "A", "valence_split_off_energy_eV": 0.24, "valence_spin_splitting_meV": 0, "valence_spin_splitting_coefficient_α_eV_Å": "under 0.05", "conduction_spin_splitting_meV": 0, "conduction_spin_splitting_coefficient_α_eV_Å": 0.12}, "structure": {"cell": {"a": 4.059, "c": 5.942}, "sites": [["K", "1a", 0, 0, 0], ["Ga", "1b", "1/3", "2/3", 0.4533], ["As", "1c", "2/3", "1/3", 0.5915], ["H", "1b", "1/3", "2/3", 0.1791]], "relaxed_in": "r²SCAN", "starting_structure": "a calculated one from the Alexandria database"}, "ground_state": {"method": "r²SCAN", "program": "dft", "energy_above_hull_meV_per_atom": 0, "magnetic_order": "none"}, "notes_on_the_results": {"notes": ["Without the coupling, the valence edge at A has three levels within 172 meV. With it, the second pair of levels there lies 126 meV lower than the first, and the third 349 meV lower. That fits one threefold level which the crystal field has split, with a split-off energy of 245 meV, though the levels' orbitals weren't examined.", "Without the coupling, the conduction edge isn't a threefold level that lies clear of the other bands, so it gets no split-off energy.", "Spins at the valence edge: the band's two branches lie within 1 meV of each other. Near A they have no splitting that is linear in k, or one with a coefficient under 0.05 eV Å.", "Spins at the conduction edge: the band's two branches lie within 1 meV of each other. Near A they part by 2αk, with a linear coefficient α of 0.12 eV Å across [0 0 1] and next to nothing along it. The spins circle round the point at right angles to k, in Rashba's pattern. Their component along any one axis makes up at most 50% of their squared length, with each direction of k weighted by its splitting squared. Rashba's pattern makes up 100% of the spins' squared length, with the same weights."]}, "run_times": {"this_property": ["r²SCAN+SOC single point with band energies (4 atoms, 144 k-points, with a search for the band edges over many further k-points): 4 s on 16 vCPUs (AMD EPYC)."]}}